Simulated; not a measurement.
{"material": "amorphous Mg₀.₈Nb₀.₂O₁.₁₁N₀.₁₂ on monolayer MoTe₂", "family": "amorphous insulators on monolayer channels", "design": {"channel": "MoTe2", "host": "Mg", "guest": "Nb", "share": 0.2, "nitrogen": 0.1}, "what": "one periodic stack of amorphous Mg₀.₈Nb₀.₂O₁.₁₁N₀.₁₂ and monolayer MoTe₂, with two interfaces", "formula": "Mg60Mo12Nb15H8N9O88Te24", "method": "A stack is periodic, with one perfect trigonal prismatic sheet of 12 formula units between the two faces of a film of the insulator. The film was melted and quenched alone by the learned potential PET-MAD, with every mass set to 25 u, and four hydrogens on each face, which extra anions balance (two H₂O in an oxide). Restraints kept it within 21 Å, the anions apart, and each hydrogen on an anion near its face. That potential, with D3's dispersion, laid the sheet on the film and set the stack's height. Then r²SCAN+rVV10 relaxed its atoms for up to about eight steps at Γ, and r²SCAN at one other k-point lined up the sheet and the film's middle by the potentials at their atoms. The insulator's edges are medians over 6 cells of the glass alone, which PET-MAD quenched and r²SCAN relaxed. They are from PBE0 with 1/ε∞ of exact exchange, in one snapshot of PET-MAD's zero-point and 300 K vibrations. The sheet is cut from the 2H crystal, as r²SCAN+rVV10 relaxes that. Its edges are the free sheet's in HSE06, each moved as spin–orbit coupling moves r²SCAN's. The code is our DFT code, but for the crystal, the spin–orbit shifts and the glass's ε∞, which are VASP's.", "check_against_measurements": {"summary": "This method failed its check, against 20 barriers for holes by photoemission on MoS₂ and WS₂ of one or more layers. A change of insulator was 1.31 eV off (root mean square), where 0.5 was allowed and predicting no change gives 1.28. The values were 1.0 eV off, and the worst, one each of TiO₂ and ZnO, 2.5 eV. Three changes of channel on silica were 0.95 eV off, against 0.57. Six conduction edges by internal photoemission were from 0.4 eV too low to 1.4 eV too high. These figures are from before hydrogen was tethered to the anions in the melt. The channel's gap, which the barrier for electrons subtracts, is unchecked, as are the density, the permittivity and the bonds.", "properties": {}}, "caveats": ["The barriers rest on the dipoles of the film's faces, which the potential and the assumed amount of hydrogen set, and the standard errors leave that out. The potential feels no long-range field, and nothing keeps a film unpolarised. So a stack's barriers are for the film's middle, between faces whose own can differ by 2 eV. An insulator that is grown on a sheet may meet it quite differently, and its screening of the sheet's gap isn't included.", "A stack has a gap if r²SCAN gives it over 0.3 eV at its one k-point. The others are averaged in, and the mean is unsound if they are the majority.", "By our own rule, a cell is partly crystallised if its cations' strongest Bragg peak is over half a perfect crystal's. Glassy ones have 0.15 to 0.4 of it, and some lie between.", "The hybrid's gaps of these glasses can miss those of real films by about 2 eV either way. Silica's is 9.9 eV against a measured 8.9 (Afanas'ev and Stesmans, 2000).", "The quick quench leaves defects in some films, such as molecules of water, or silicon with under four anions."], "this_stack": {"electron_barrier_ev": 1.976, "hole_barrier_ev": 2.062, "r2scan_gap_at_one_k_point_ev": 1.499}, "mean_of_all_stacks": {"electron_barrier_ev": 2.104, "hole_barrier_ev": 1.933, "percent_with_a_gap": 100.0}, "partly_crystallised": false, "strongest_bragg_peak_of_the_cations": 0.191, "closest_pair_across_without_hydrogen": {"atoms": "Te–O", "angstrom": 3.1}, "hydrogens_on_no_anion": 0, "oxygens_with_two_or_more_hydrogens": 0, "quench_ps": 15.3, "structure_from_learned_potential": {"lattice_angstrom": [[12.271, 0.0, 0.0], [-6.135, 10.627, 0.0], [0.0, 0.0, 26.167]], "sites_fractional": [["Mo", 0.1615, 0.6909, 0.0663], ["Te", 0.8299, 0.3595, 0.9978], ["Te", 0.8273, 0.357, 0.1332], ["Mo", 0.3287, 0.0255, 0.066], ["Te", 0.9954, 0.6924, 0.9982], ["Te", 0.9969, 0.692, 0.1361], ["Mo", 0.1619, 0.1913, 0.0683], ["Te", 0.829, 0.8569, 0.9983], ["Te", 0.8278, 0.8575, 0.1355], ["Mo", 0.33, 0.5263, 0.0677], ["Te", 0.9976, 0.1912, 0.9983], ["Te", 0.9947, 0.1913, 0.1364], ["Mo", 0.4955, 0.8571, 0.0656], ["Te", 0.1629, 0.5242, 0.9981], ["Te", 0.1611, 0.5227, 0.1347], ["Mo", 0.4971, 0.3578, 0.0678], ["Te", 0.1607, 0.0255, 0.9987], ["Te", 0.1632, 0.0243, 0.1356], ["Mo", 0.6612, 0.6909, 0.0671], ["Te", 0.3294, 0.3592, 0.0011], ["Te", 0.3306, 0.359, 0.1365], ["Mo", 0.8302, 0.0251, 0.0664], ["Te", 0.4953, 0.6898, 0.9979], ["Te", 0.4962, 0.6933, 0.1359], ["Mo", 0.6613, 0.1908, 0.0651], ["Te", 0.3278, 0.8574, 0.9974], ["Te", 0.3301, 0.8593, 0.1334], ["Mo", 0.8295, 0.5269, 0.0669], ["Te", 0.4941, 0.1915, 0.997], ["Te", 0.4963, 0.1897, 0.1349], ["Mo", 0.9955, 0.8581, 0.0674], ["Te", 0.6621, 0.5244, 0.9984], ["Te", 0.6628, 0.526, 0.1363], ["Mo", 0.9959, 0.357, 0.0663], ["Te", 0.6635, 0.024, 0.9972], ["Te", 0.6608, 0.0246, 0.1335], ["O", 0.41, 0.2872, 0.77], ["O", 0.1858, 0.0655, 0.8157], ["Nb", 0.3531, 0.5171, 0.5276], ["O", 0.7545, 0.9167, 0.3455], ["Mg", 0.2487, 0.6636, 0.4736], ["N", 0.0167, 0.8637, 0.3064], ["Mg", 0.4293, 0.5591, 0.2838], ["Mg", 0.4299, 0.7503, 0.3771], ["O", 0.8944, 0.3875, 0.6425], ["Mg", 0.3947, 0.3046, 0.3463], ["Nb", 0.5629, 0.9583, 0.5898], ["O", 0.2778, 0.733, 0.4035], ["O", 0.0982, 0.7561, 0.6649], ["O", 0.3869, 0.3733, 0.5279], ["O", 0.0136, 0.006, 0.3957], ["O", 0.4067, 0.0444, 0.8106], ["O", 0.807, 0.5647, 0.2785], ["O", 0.7765, 0.7989, 0.4643], ["O", 0.2394, 0.8176, 0.4925], ["Mg", 0.4396, 0.0771, 0.3595], ["N", 0.3643, 0.5273, 0.734], ["O", 0.4938, 0.2328, 0.4921], ["Mg", 0.5667, 0.8754, 0.7798], ["O", 0.7541, 0.7595, 0.5764], ["Mg", 0.0592, 0.465, 0.5304], ["Mg", 0.327, 0.9139, 0.5509], ["Mg", 0.1624, 0.932, 0.6469], ["Mg", 0.8155, 0.0821, 0.685], ["Mg", 0.1207, 0.9562, 0.4333], ["O", 0.6391, 0.5122, 0.5524], ["O", 0.8493, 0.5961, 0.4927], ["O", 0.5623, 0.4743, 0.4397], ["Mg", 0.0155, 0.7346, 0.7309], ["Nb", 0.5242, 0.6512, 0.7007], ["Mg", 0.6429, 0.8622, 0.2821], ["O", 0.0563, 0.4538, 0.3459], ["Mg", 0.5808, 0.6206, 0.5884], ["O", 0.3025, 0.9284, 0.2942], ["O", 0.8053, 0.4574, 0.3763], ["O", 0.0996, 0.0198, 0.6956], ["N", 0.678, 0.5382, 0.7783], ["O", 0.2524, 0.0057, 0.581], ["O", 0.7792, 0.1828, 0.3501], ["O", 0.5725, 0.0285, 0.7464], ["Mg", 0.0265, 0.3488, 0.663], ["Mg", 0.9288, 0.9374, 0.7242], ["O", 0.9388, 0.8932, 0.799], ["Mg", 0.6412, 0.4617, 0.3778], ["Mg", 0.9062, 0.0176, 0.4498], ["O", 0.496, 0.7412, 0.6531], ["O", 0.3733, 0.7912, 0.7592], ["O", 0.3831, 0.5154, 0.6026], ["Mg", 0.9638, 0.2788, 0.3658], ["O", 0.7575, 0.343, 0.7874], ["O", 0.235, 0.1746, 0.3159], ["O", 0.0868, 0.8718, 0.8911], ["Mg", 0.2397, 0.6078, 0.7369], ["N", 0.6924, 0.0823, 0.6293], ["O", 0.1855, 0.8779, 0.7645], ["O", 0.7898, 0.0092, 0.249], ["O", 0.1634, 0.3745, 0.5233], ["O", 0.9163, 0.2812, 0.536], ["O", 0.9669, 0.05, 0.882], ["O", 0.2912, 0.32, 0.4066], ["O", 0.0086, 0.574, 0.5716], ["Mg", 0.8558, 0.4637, 0.4504], ["Mg", 0.3337, 0.3298, 0.6029], ["O", 0.7075, 0.3387, 0.5638], ["Mg", 0.8234, 0.9958, 0.5894], ["Mg", 0.1233, 0.7814, 0.2712], ["O", 0.3862, 0.8495, 0.6071], ["O", 0.5126, 0.0277, 0.4149], ["O", 0.5474, 0.7261, 0.4146], ["O", 0.8757, 0.2475, 0.7294], ["Nb", 0.3952, 0.9602, 0.7527], ["Mg", 0.0342, 0.2187, 0.5556], ["N", 0.5583, 0.3051, 0.8569], ["O", 0.9126, 0.5436, 0.7153], ["Nb", 0.8258, 0.9882, 0.8283], ["O", 0.0496, 0.8814, 0.5006], ["O", 0.9825, 0.691, 0.8062], ["O", 0.7446, 0.0168, 0.4516], ["Mg", 0.6871, 0.6055, 0.4838], ["O", 0.2579, 0.4295, 0.2661], ["Mg", 0.761, 0.7299, 0.7871], ["O", 0.4934, 0.8673, 0.2297], ["Mg", 0.1841, 0.5289, 0.2895], ["Mg", 0.1384, 0.1723, 0.8555], ["O", 0.9617, 0.1796, 0.629], ["O", 0.3152, 0.5363, 0.4537], ["O", 0.2118, 0.1167, 0.4838], ["Mg", 0.6968, 0.2691, 0.38], ["Mg", 0.3755, 0.2804, 0.4635], ["Mg", 0.8441, 0.1676, 0.2832], ["Mg", 0.1987, 0.0025, 0.3248], ["O", 0.0082, 0.2273, 0.4289], ["O", 0.3582, 0.0525, 0.7008], ["Mg", 0.454, 0.2349, 0.6799], ["N", 0.21, 0.6894, 0.2471], ["O", 0.4601, 0.2711, 0.6076], ["Nb", 0.8604, 0.7865, 0.633], ["Nb", 0.9396, 0.7225, 0.3498], ["O", 0.6535, 0.9001, 0.5529], ["Mg", 0.8484, 0.2001, 0.4701], ["O", 0.5084, 0.4858, 0.333], ["O", 0.6293, 0.3469, 0.7047], ["Mg", 0.3204, 0.6622, 0.6168], ["Mg", 0.7166, 0.7811, 0.3924], ["Mg", 0.6709, 0.6073, 0.2932], ["Mg", 0.7969, 0.3508, 0.7056], ["Mg", 0.6686, 0.0082, 0.3821], ["Mg", 0.3261, 0.9002, 0.429], ["Mg", 0.9288, 0.9841, 0.3261], ["Nb", 0.0199, 0.5814, 0.6448], ["O", 0.0065, 0.1777, 0.3157], ["N", 0.156, 0.5572, 0.663], ["O", 0.0524, 0.5491, 0.462], ["O", 0.0284, 0.7627, 0.4112], ["O", 0.6168, 0.5946, 0.6644], ["O", 0.2723, 0.006, 0.3916], ["Nb", 0.0733, 0.87, 0.8245], ["O", 0.7468, 0.2753, 0.4522], ["Mg", 0.8842, 0.8382, 0.5235], ["Nb", 0.2912, 0.3532, 0.742], ["O", 0.3126, 0.2803, 0.6793], ["O", 0.8297, 0.9266, 0.6587], ["Mg", 0.2275, 0.0589, 0.7453], ["O", 0.0342, 0.6482, 0.3241], ["Nb", 0.0306, 0.3105, 0.776], ["O", 0.2671, 0.6128, 0.5443], ["Mg", 0.7998, 0.2557, 0.5915], ["N", 0.0046, 0.8916, 0.599], ["Mg", 0.8227, 0.5338, 0.5632], ["O", 0.6836, 0.0094, 0.8307], ["Nb", 0.3801, 0.8217, 0.2788], ["O", 0.5166, 0.0346, 0.5378], ["O", 0.5181, 0.9004, 0.331], ["O", 0.7616, 0.6655, 0.3601], ["Mg", 0.0414, 0.7133, 0.4873], ["Nb", 0.5576, 0.3353, 0.5498], ["Nb", 0.1367, 0.035, 0.5451], ["O", 0.596, 0.6919, 0.2633], ["N", 0.1184, 0.2953, 0.7153], ["O", 0.8855, 0.3389, 0.2615], ["O", 0.9508, 0.0347, 0.5289], ["O", 0.2913, 0.2256, 0.8924], ["Mg", 0.4545, 0.5338, 0.4115], ["Mg", 0.6335, 0.8272, 0.4825], ["Mg", 0.1044, 0.6061, 0.3874], ["O", 0.0729, 0.4807, 0.7807], ["O", 0.1662, 0.1798, 0.5874], ["O", 0.3595, 0.663, 0.3129], ["O", 0.8432, 0.615, 0.6295], ["Mg", 0.9238, 0.5147, 0.7896], ["O", 0.8381, 0.0145, 0.7558], ["O", 0.6202, 0.7597, 0.7526], ["O", 0.1844, 0.3139, 0.8071], ["Mg", 0.749, 0.558, 0.6966], ["Nb", 0.6082, 0.372, 0.7798], ["Mg", 0.5793, 0.1367, 0.475], ["Mg", 0.1051, 0.1606, 0.6591], ["O", 0.7328, 0.8239, 0.8447], ["O", 0.5238, 0.6455, 0.5179], ["Mg", 0.9028, 0.4678, 0.3125], ["Mg", 0.7371, 0.164, 0.7879], ["Mg", 0.3686, 0.1714, 0.8408], ["O", 0.9222, 0.2022, 0.8265], ["Mg", 0.1757, 0.3609, 0.4492], ["Mg", 0.1295, 0.1802, 0.378], ["O", 0.5332, 0.2624, 0.3599], ["O", 0.8644, 0.7542, 0.7126], ["Mg", 0.1633, 0.256, 0.275], ["H", 0.2152, 0.6747, 0.2092], ["H", 0.8734, 0.3529, 0.2263], ["H", 0.79, 0.0059, 0.2124], ["H", 0.8353, 0.5843, 0.2436], ["H", 0.5621, 0.3711, 0.8816], ["H", 0.6068, 0.2683, 0.8741], ["H", 0.3365, 0.3025, 0.9112], ["H", 0.9696, 0.9807, 0.8987]]}, "structure_after_r2scan": {"lattice_angstrom": [[12.271, 0.0, 0.0], [-6.135, 10.627, 0.0], [0.0, 0.0, 26.167]], "sites_fractional": [["Mo", 0.1291, 0.6864, 0.0643], ["Te", 0.8103, 0.369, 0.0006], ["Te", 0.8099, 0.3672, 0.1263], ["Mo", 0.3109, 0.0495, 0.0644], ["Te", 0.977, 0.7014, 0.993], ["Te", 0.9789, 0.7013, 0.1366], ["Mo", 0.1305, 0.1877, 0.0651], ["Te", 0.8109, 0.8667, 0.0014], ["Te", 0.81, 0.8671, 0.1271], ["Mo", 0.3116, 0.5502, 0.0646], ["Te", 0.9792, 0.202, 0.9927], ["Te", 0.9774, 0.2021, 0.1356], ["Mo", 0.4927, 0.8675, 0.0641], ["Te", 0.1443, 0.5349, 0.9926], ["Te", 0.142, 0.5307, 0.1347], ["Mo", 0.4935, 0.3678, 0.0649], ["Te", 0.1435, 0.0348, 0.9937], ["Te", 0.1449, 0.0352, 0.1364], ["Mo", 0.6284, 0.6855, 0.0645], ["Te", 0.3122, 0.3702, 0.0033], ["Te", 0.3126, 0.3689, 0.1283], ["Mo", 0.8116, 0.0493, 0.0638], ["Te", 0.4777, 0.7011, 0.9926], ["Te", 0.4773, 0.7012, 0.1365], ["Mo", 0.6297, 0.1866, 0.0637], ["Te", 0.3109, 0.8679, 0.001], ["Te", 0.3117, 0.8686, 0.1265], ["Mo", 0.8109, 0.5498, 0.065], ["Te", 0.4768, 0.2005, 0.9929], ["Te", 0.4783, 0.2003, 0.1361], ["Mo", 0.9923, 0.8675, 0.065], ["Te", 0.6447, 0.5345, 0.9931], ["Te", 0.6438, 0.535, 0.1366], ["Mo", 0.9907, 0.3672, 0.0636], ["Te", 0.6446, 0.0342, 0.9922], ["Te", 0.6443, 0.0352, 0.135], ["O", 0.4145, 0.2876, 0.7714], ["O", 0.19, 0.0657, 0.8172], ["Nb", 0.3572, 0.5145, 0.5287], ["O", 0.7559, 0.9141, 0.3457], ["Mg", 0.2528, 0.6602, 0.4737], ["N", 0.0185, 0.8611, 0.306], ["Mg", 0.4311, 0.558, 0.2832], ["Mg", 0.4328, 0.7483, 0.3762], ["O", 0.8944, 0.3846, 0.6434], ["Mg", 0.3978, 0.3026, 0.3464], ["Nb", 0.5643, 0.9523, 0.5915], ["O", 0.2808, 0.7298, 0.4033], ["O", 0.0991, 0.7534, 0.6659], ["O", 0.3923, 0.3704, 0.5285], ["O", 0.0145, 0.0024, 0.3959], ["O", 0.4116, 0.0474, 0.8105], ["O", 0.8105, 0.5661, 0.2791], ["O", 0.7792, 0.7967, 0.4648], ["O", 0.2439, 0.8144, 0.4929], ["Mg", 0.4429, 0.0738, 0.3593], ["N", 0.367, 0.5272, 0.7335], ["O", 0.4963, 0.2283, 0.4927], ["Mg", 0.5716, 0.8735, 0.7802], ["O", 0.7603, 0.7607, 0.5783], ["Mg", 0.0634, 0.4621, 0.5316], ["Mg", 0.3309, 0.9119, 0.5514], ["Mg", 0.1706, 0.9314, 0.6477], ["Mg", 0.8212, 0.0802, 0.6848], ["Mg", 0.122, 0.9519, 0.4329], ["O", 0.6434, 0.5107, 0.5529], ["O", 0.8533, 0.5958, 0.4936], ["O", 0.5654, 0.4707, 0.4396], ["Mg", 0.0198, 0.7325, 0.7325], ["Nb", 0.5266, 0.6501, 0.7002], ["Mg", 0.6466, 0.8618, 0.2814], ["O", 0.0577, 0.4512, 0.3445], ["Mg", 0.5869, 0.6196, 0.5891], ["O", 0.3079, 0.9306, 0.2939], ["O", 0.8097, 0.4565, 0.3762], ["O", 0.1039, 0.0168, 0.6968], ["N", 0.6832, 0.5355, 0.7795], ["O", 0.2574, 0.005, 0.5808], ["O", 0.7822, 0.1817, 0.3493], ["O", 0.5788, 0.0287, 0.7476], ["Mg", 0.0257, 0.3444, 0.665], ["Mg", 0.9325, 0.9351, 0.7254], ["O", 0.9427, 0.8922, 0.8], ["Mg", 0.6449, 0.4602, 0.3775], ["Mg", 0.9064, 0.0097, 0.4512], ["O", 0.5026, 0.7424, 0.6519], ["O", 0.3779, 0.7918, 0.7601], ["O", 0.3879, 0.5134, 0.6035], ["Mg", 0.9665, 0.277, 0.3659], ["O", 0.7612, 0.3397, 0.7883], ["O", 0.2375, 0.1733, 0.3164], ["O", 0.0928, 0.8732, 0.8927], ["Mg", 0.243, 0.6066, 0.738], ["N", 0.6965, 0.0764, 0.6294], ["O", 0.1895, 0.8776, 0.7659], ["O", 0.7939, 0.0086, 0.2488], ["O", 0.1683, 0.3708, 0.525], ["O", 0.92, 0.2781, 0.5369], ["O", 0.9715, 0.0482, 0.8831], ["O", 0.2945, 0.3179, 0.4073], ["O", 0.0116, 0.5704, 0.5726], ["Mg", 0.8594, 0.4622, 0.4509], ["Mg", 0.3366, 0.3263, 0.6037], ["O", 0.7092, 0.3354, 0.5632], ["Mg", 0.8218, 0.9828, 0.5891], ["Mg", 0.1277, 0.7814, 0.2705], ["O", 0.386, 0.8473, 0.609], ["O", 0.5159, 0.025, 0.4153], ["O", 0.5488, 0.7225, 0.4146], ["O", 0.8828, 0.2475, 0.7298], ["Nb", 0.4017, 0.9613, 0.7533], ["Mg", 0.0363, 0.2145, 0.5576], ["N", 0.5647, 0.304, 0.8583], ["O", 0.9162, 0.5414, 0.7169], ["Nb", 0.8299, 0.9844, 0.8294], ["O", 0.0542, 0.8781, 0.5002], ["O", 0.9868, 0.6907, 0.8081], ["O", 0.7477, 0.0145, 0.4521], ["Mg", 0.6878, 0.6019, 0.4841], ["O", 0.26, 0.4287, 0.2652], ["Mg", 0.7647, 0.7265, 0.7877], ["O", 0.4984, 0.8711, 0.2284], ["Mg", 0.1876, 0.53, 0.2881], ["Mg", 0.1433, 0.1727, 0.8572], ["O", 0.9673, 0.1785, 0.6308], ["O", 0.3188, 0.5322, 0.455], ["O", 0.2131, 0.1136, 0.4837], ["Mg", 0.7003, 0.2673, 0.3804], ["Mg", 0.3777, 0.2752, 0.4638], ["Mg", 0.8478, 0.1684, 0.2819], ["Mg", 0.2012, 0.001, 0.3251], ["O", 0.0124, 0.2261, 0.429], ["O", 0.3622, 0.051, 0.7013], ["Mg", 0.4575, 0.2348, 0.681], ["N", 0.2155, 0.691, 0.2459], ["O", 0.4652, 0.2707, 0.6087], ["Nb", 0.869, 0.7848, 0.6343], ["Nb", 0.9417, 0.7185, 0.3482], ["O", 0.6518, 0.892, 0.5536], ["Mg", 0.8529, 0.1979, 0.4708], ["O", 0.5109, 0.484, 0.3327], ["O", 0.6332, 0.3459, 0.706], ["Mg", 0.3224, 0.6605, 0.6177], ["Mg", 0.7188, 0.7788, 0.3927], ["Mg", 0.6733, 0.6075, 0.2933], ["Mg", 0.8005, 0.3489, 0.7076], ["Mg", 0.6729, 0.0071, 0.3822], ["Mg", 0.329, 0.8971, 0.4291], ["Mg", 0.9304, 0.9823, 0.3261], ["Nb", 0.0224, 0.5785, 0.6458], ["O", 0.0088, 0.1765, 0.3157], ["N", 0.1571, 0.5539, 0.6641], ["O", 0.056, 0.5461, 0.4624], ["O", 0.0308, 0.7562, 0.41], ["O", 0.6183, 0.5899, 0.6658], ["O", 0.2746, 0.0026, 0.3919], ["Nb", 0.078, 0.8697, 0.8259], ["O", 0.7511, 0.2732, 0.4524], ["Mg", 0.8881, 0.8292, 0.5235], ["Nb", 0.2931, 0.3523, 0.7426], ["O", 0.3153, 0.2781, 0.6804], ["O", 0.837, 0.9248, 0.6598], ["Mg", 0.2319, 0.0573, 0.7467], ["O", 0.0375, 0.6457, 0.3221], ["Nb", 0.0362, 0.3108, 0.7778], ["O", 0.2714, 0.6103, 0.545], ["Mg", 0.801, 0.2521, 0.5918], ["N", 0.0107, 0.8876, 0.5991], ["Mg", 0.8252, 0.5296, 0.5639], ["O", 0.6881, 0.0061, 0.8317], ["Nb", 0.3858, 0.8244, 0.2777], ["O", 0.5208, 0.0289, 0.5385], ["O", 0.5208, 0.8995, 0.3305], ["O", 0.7641, 0.6634, 0.3604], ["Mg", 0.0464, 0.7112, 0.487], ["Nb", 0.5589, 0.3332, 0.55], ["Nb", 0.1396, 0.032, 0.5453], ["O", 0.5981, 0.6912, 0.2625], ["N", 0.122, 0.2937, 0.7168], ["O", 0.8829, 0.3371, 0.2588], ["O", 0.9537, 0.0293, 0.5299], ["O", 0.2974, 0.2299, 0.8941], ["Mg", 0.4562, 0.5294, 0.4116], ["Mg", 0.6347, 0.8232, 0.483], ["Mg", 0.1066, 0.6045, 0.3867], ["O", 0.0775, 0.4805, 0.7824], ["O", 0.1694, 0.1759, 0.5885], ["O", 0.3628, 0.6633, 0.3116], ["O", 0.8449, 0.6107, 0.6303], ["Mg", 0.9262, 0.5128, 0.7917], ["O", 0.8415, 0.0128, 0.7569], ["O", 0.6239, 0.7568, 0.7522], ["O", 0.1894, 0.3141, 0.8087], ["Mg", 0.7519, 0.5545, 0.6975], ["Nb", 0.6116, 0.3701, 0.7811], ["Mg", 0.5834, 0.1333, 0.4758], ["Mg", 0.1096, 0.1583, 0.6605], ["O", 0.7354, 0.82, 0.8454], ["O", 0.5284, 0.6412, 0.5181], ["Mg", 0.9055, 0.4643, 0.3117], ["Mg", 0.7451, 0.1625, 0.789], ["Mg", 0.3735, 0.1733, 0.8419], ["O", 0.9257, 0.2004, 0.827], ["Mg", 0.1788, 0.357, 0.4508], ["Mg", 0.1308, 0.1774, 0.3792], ["O", 0.5363, 0.2601, 0.3598], ["O", 0.8684, 0.7512, 0.714], ["Mg", 0.1666, 0.2562, 0.2765], ["H", 0.2347, 0.6884, 0.2083], ["H", 0.8595, 0.3476, 0.2247], ["H", 0.8018, 0.0006, 0.2126], ["H", 0.8393, 0.5857, 0.2441], ["H", 0.5741, 0.3705, 0.8839], ["H", 0.613, 0.2644, 0.8734], ["H", 0.3427, 0.3092, 0.9113], ["H", 0.9767, 0.9789, 0.8988]]}, "definitions": "The barrier for holes is the channel's valence edge less the insulator's, and that for electrons is the insulator's conduction edge less the channel's. By our own rule, the glass's valence edge passes over one filled level for every 20 anions, which in oxides usually puts it 0.2 to 0.7 eV under the highest, and with nitrogen can put it further. Its conduction edge passes over up to as many empty levels that are spread over fewer than ten atoms.", "run_times": ["r²SCAN and HSE06 on the channel in our DFT code, 2 runs (3 to 12 atoms): 17 to 235 s each on 16 vCPUs (AMD EPYC, Intel Xeon).", "melt, quench and vibrations of the glass with PET-MAD, 6 runs (123 atoms): 2,647 to 3,826 s each on 4 vCPUs (AMD EPYC).", "r²SCAN relaxation of the glass in our DFT code, 6 runs (123 atoms): 185 to 620 s each on 16 vCPUs (AMD EPYC).", "levels of the glass in our DFT code, once with HSE06 and twice with dielectric-dependent PBE0, 6 runs (123 atoms): 442 to 707 s each on 16 vCPUs (AMD EPYC, Intel Xeon).", "melt and quench of the film with PET-MAD, 16 runs (180 atoms): 2,513 to 4,135 s each on 4 vCPUs (AMD EPYC).", "relaxation of the sheet on the film with PET-MAD and D3, 16 runs (216 atoms): 531 to 1,102 s each on 4 vCPUs (AMD EPYC).", "r²SCAN+rVV10 relaxation of the stack in our DFT code, 16 runs (216 atoms): 117 to 343 s each on 16 vCPUs (AMD EPYC, Intel Xeon)."]}